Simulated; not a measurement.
{"formula": "PdSe2", "space_group": "Pbca", "property": "the optical frequencies, with the atoms that move in each", "method": {"name": "lattice dynamics at Γ, starting from the crystal as relaxed in RPBE", "program": "our DFT code", "run_in": "RPBE", "as_run": ["Our DFT code calculated the vibrations at Γ by perturbation theory in RPBE, for the relaxed crystal."], "in_general": "The harmonic frequencies at the zone centre of the primitive cell are calculated in the ground state's own method and magnetic order, for a metal or an insulator. They leave out the longitudinal shift, anharmonicity and the rest of the zone, so they can't show that a crystal is stable. Against 15 or more crystals' measurements, r²SCAN's and HSE06's highest frequency was typically 2 or 3% off, more if soft. Our DFT code gives the force constants, or VASP the forces on displaced atoms, from which our own scripts take them. The scripts impose the crystal's symmetry and the acoustic sum rule, and find the modes."}, "notes": ["Our DFT code calculated the vibrations at Γ by perturbation theory in RPBE, for the relaxed crystal."], "caution": "Some of these results are doubtful; see the notes after them.", "values": {"lowest_optical_vibration_at_Γ_in_cm⁻¹": 1, "highest_vibration_at_Γ_without_the_longitudinal_shift_in_cm⁻¹": 250}, "structure": {"cell": {"a": 5.806, "b": 5.97, "c": 12.588}, "sites": [["Pd", "4a", 0, 0, 0], ["Se", "8c", 0.1107, 0.1196, 0.4411]], "relaxed_in": "RPBE", "starting_structure": "a measured one from the Crystallography Open Database"}, "notes_on_the_results": {"notes": ["Optical vibrations at Γ in cm⁻¹, each with the element that has the largest share of its kinetic energy: 1 (60% Se), 2 (60% Se), 8 (60% Se), 87 (82% Pd), 87 (82% Pd), 93 (90% Se), 93 (90% Se), 117 (64% Se), 117 (64% Se), 129 (52% Se), 130 (52% Se), 133 (59% Pd), 133 (59% Pd), 136 (100% Se), 136 (100% Se), 137 (100% Se), 137 (100% Se), 192 (100% Se), 192 (100% Se), 198 (63% Pd), 198 (63% Pd), 209 (65% Pd), 209 (65% Pd), 210 (100% Se), 210 (100% Se), 233 (59% Pd), 233 (59% Pd), 237 (57% Pd), 237 (57% Pd), 241 (100% Se), 241 (100% Se), 250 (100% Se), 250 (100% Se). In a polar crystal these are the transverse frequencies.", "The lowest frequency is too near zero to tell whether the crystal would distort, since for such a vibration a real one under 20 cm⁻¹ can't be told from an imaginary one.", "Each element's frequency in cm⁻¹, if one of its atoms moved in every primitive cell, all in step, with the other atoms held, as a root mean square over sites and directions: Pd 157 and Se 171. The root mean square of all the frequencies at Γ, with the three acoustic ones as zero, is 166 cm⁻¹."], "on_the_method": {"caveats": ["The lowest frequency is too near zero to tell whether the crystal would distort, since for such a vibration a real one under 20 cm⁻¹ can't be told from an imaginary one.", "Its layers, chains or molecules are all but unbound in this functional, so its volume probably depends on where the relaxation stopped."]}}, "run_times": {"this_calculation": ["Our DFT code, RPBE DFPT Γ-point phonons with their ground state, 2 runs (12 atoms): 98 s (60 k-points) and 9.6 min (210 k-points) on 16 vCPUs (AMD EPYC)."]}}